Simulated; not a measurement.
{"material": "amorphous SiO₂/largely crystalline HfO₂ with an oxide layer of 75% Gd and 25% Be", "family": "dipole layers between amorphous silica and largely crystalline hafnia", "design": {"dopant": "Be", "codopant": "Gd", "share": 75}, "added_cations_1e14_per_cm2": {"Be": 1.81, "Gd": 5.44}, "method": "Learned potentials made this structure. NEP89 quenched the two films, and PET-MAD relaxed them, and then, with every mass set to 25 u, melted the middle of the stack at 5000 K, held it at 3200 K for 4.5 ps, cooled it to 1400 K in 9 ps and then to 100 K, and relaxed it. r²SCAN in VASP at 420 eV (PAW, Γ point, dipole correction) then relaxed it for up to 12 steps, towards 0.12 eV/Å. Atoms tagged 0 stayed where the potentials put them, and those tagged 2 moved as one body. A threshold shift is the vacuum step of a blank, which is the same stack with a layer of HfO₂, less this stack's. The learned potential is poor for open 4f shells, so it melted Y in place of Gd, and only the DFT relaxation tells the two apart. There Gd is trivalent, with its 4f electrons held in the core, so their levels are left out of the gap. Our DFT code has no PAW file of Eu, Gd or Yb with 4f in the core, so VASP calculated these cells. The undoped ones are our DFT code's.", "check_against_measurements": "This method missed its check: for six elements, differences between mean shifts were 0.32 V off, where 0.25 was allowed and predicting no change gives 0.44. That supports a large change's direction, and not its size. The other quantities are unchecked. No measured shift was compared for Be. Measured with Gd alone, in other stacks: about −0.35 V from a cap of unknown dose, though +0.11 V without the gate's silicon overlayer (Caraveo-Frescas et al., Applied Physics Letters, 2012).", "limits": "There is no silicon channel, gate metal or fixed charge, and the layer was put at the interface by hand. The potentials have no explicit long-range electrostatics. PET-MAD's energies favour large dipoles more than r²SCAN's do, so it probably exaggerates differences between layers. The slab's free faces can set its gap. The melt's height is fixed by an assumed volume for each oxide, which the added thickness mostly repeats.", "note": "This is one small glass. Its step scatters from glass to glass by 0.6 to 1.2 V, depending on the layer, so only the mean of many is a prediction. A state's shares are of its weight inside VASP's PAW spheres, and another division would give other shares.", "zero_of_the_shifts": "The blank only adds HfO₂ to HfO₂, which should shift nothing, yet its vacuum step lies 0.26 ± 0.05 V from that of the stack with no layer, for an unknown cause. So the zero of these shifts is unsure by about that much, and those from the blank were mostly more negative than the measured ones.", "threshold_shift_of_all_cells_V": {"mean": -0.339, "standard_error": 0.062, "cells": 125, "mean_from_the_stack_with_no_layer": -0.072}, "r2SCAN": {"vacuum_step_hafnia_less_silica_eV": -0.616, "slab_gap_eV": 3.7, "highest_filled_state_shares": {"Si": 0.0, "O": 0.93, "Hf": 0.01, "Gd": 0.05, "Be": 0.0}, "lowest_empty_state_shares": {"Si": 0.0, "O": 0.15, "Hf": 0.85, "Gd": 0.0, "Be": 0.0}, "threshold_shift_V": -1.236, "largest_force_left_eV_per_angstrom": 0.119, "dopants": {"Be": {"effective_coordination_number": 3.23, "oxygen_bond_angstrom": 1.565, "share_of_its_oxygens_on_Si": 0.57, "share_of_its_oxygens_on_Hf": 0.0}, "Gd": {"effective_coordination_number": 5.29, "oxygen_bond_angstrom": 2.304, "share_of_its_oxygens_on_Si": 0.35, "share_of_its_oxygens_on_Hf": 0.61}}, "Si_O_Si_bridges": 42, "oxygens_on_one_Si": 12, "O_O_bonds": 0}, "structure_from_the_learned_potentials": {"cell_angstrom": [10.5, 10.5, 29.0], "elements": "Si Si Si O O O O O Si O O O O O O O O O Si O Si O O O Si O O O O O Si O Si O O Si Si O Si Si Si O O O Si O O O Si O O Si O Si Si O O O O O O O O Si O O O Si Si O Si Si Hf O O Hf Hf O Hf O O O O O O Hf O Hf O Hf Hf O O Hf Hf O O O O Hf O O Hf O O O O Hf Hf Hf O Hf O O O O O Hf O O O O O Hf O Hf Hf O Hf O O O Hf O Hf O O O O O Hf O O O O O O O O Gd Gd O O Be O Be O Gd Gd O Gd O Gd", "tags": "1010001100100101101101001010101101011000111101100110110100011001010110001221222122211212222212121222111211211122111121211121212211112222212111211111111111111111111", "positions_angstrom": [[4.685, 7.964, 11.666], [5.356, 6.507, 6.001], [5.444, 1.792, 9.318], [4.18, 5.397, 5.84], [1.628, 4.806, 5.768], [1.114, 8.47, 7.935], [4.708, 2.888, 10.188], [7.45, 3.803, 14.751], [8.049, 5.33, 6.213], [6.78, 2.412, 8.666], [1.426, 2.091, 12.639], [6.089, 2.103, 6.149], [2.906, 4.525, 8.064], [4.154, 3.58, 12.593], [0.042, 10.028, 6.136], [9.153, 2.314, 13.181], [5.129, 6.902, 12.816], [6.75, 5.894, 5.408], [2.901, 5.603, 9.308], [5.337, 9.364, 12.258], [1.043, 8.726, 6.343], [5.252, 7.893, 10.095], [2.514, 9.02, 5.784], [9.442, 9.755, 8.469], [0.744, 1.743, 9.581], [4.476, 9.098, 7.687], [0.693, 7.774, 13.024], [7.927, 3.803, 6.721], [1.682, 10.064, 12.581], [8.487, 1.21, 6.918], [0.354, 4.535, 10.298], [2.007, 0.967, 10.248], [0.017, 8.71, 9.093], [4.192, 1.935, 14.616], [3.513, 2.834, 6.127], [2.245, 0.877, 11.864], [10.377, 2.395, 12.17], [0.571, 7.324, 5.682], [4.574, 1.642, 6.5], [4.758, 7.742, 8.521], [4.856, 4.134, 11.229], [10.094, 1.59, 10.764], [3.829, 0.971, 12.102], [6.086, 1.481, 12.726], [0.358, 5.767, 6.122], [1.063, 3.312, 9.547], [3.05, 8.063, 11.591], [5.62, 6.753, 7.584], [9.351, 6.058, 8.647], [1.447, 5.711, 10.12], [9.337, 4.91, 9.789], [4.083, 9.208, 6.106], [3.942, 5.27, 10.494], [6.437, 2.866, 19.086], [9.804, 0.37, 7.34], [9.571, 7.436, 9.403], [4.896, 7.964, 5.382], [0.142, 5.61, 7.742], [4.504, 1.344, 8.105], [5.753, 0.483, 10.225], [4.57, 5.232, 14.846], [0.369, 1.413, 8.045], [4.37, 0.25, 5.683], [5.218, 6.712, 14.509], [9.456, 5.36, 5.386], [0.77, 8.933, 10.499], [3.315, 7.041, 8.688], [1.524, 8.568, 11.92], [5.39, 0.4, 11.792], [8.207, 6.273, 7.533], [3.06, 4.377, 6.441], [7.349, 2.369, 7.13], [6.434, 7.749, 18.29], [9.936, 5.386, 23.562], [6.439, 8.193, 23.617], [8.27, 5.101, 19.528], [1.189, 9.344, 23.186], [9.938, 0.136, 23.563], [8.186, 4.093, 23.191], [3.02, 3.481, 16.43], [1.188, 7.874, 21.796], [1.186, 5.349, 21.604], [2.936, 5.386, 23.557], [6.396, 1.393, 19.763], [8.195, 6.223, 17.855], [2.938, 1.51, 22.087], [1.172, 1.541, 18.02], [8.189, 9.343, 23.19], [6.434, 2.943, 23.618], [6.436, 1.507, 22.093], [1.187, 4.094, 23.186], [8.185, 2.622, 21.804], [2.823, 4.062, 19.283], [2.938, 6.76, 22.088], [9.776, 2.369, 18.112], [4.696, 0.099, 21.605], [2.829, 9.23, 19.125], [2.938, 8.196, 23.613], [4.693, 5.35, 21.606], [4.688, 4.093, 23.188], [2.984, 1.203, 19.931], [6.381, 4.079, 20.158], [1.153, 10.42, 19.389], [8.188, 7.873, 21.802], [6.504, 6.532, 19.929], [9.891, 6.504, 19.927], [8.186, 5.346, 21.607], [0.472, 9.306, 15.511], [9.928, 7.774, 18.134], [2.992, 2.445, 18.045], [4.69, 7.874, 21.799], [9.935, 1.508, 22.09], [0.572, 9.396, 17.535], [9.583, 3.031, 16.249], [6.618, 1.323, 15.733], [6.353, 9.285, 19.685], [8.187, 0.097, 21.608], [8.248, 10.27, 19.426], [6.437, 5.384, 23.565], [8.534, 0.871, 17.805], [10.15, 4.108, 19.182], [9.963, 7.62, 16.012], [1.186, 0.099, 21.604], [8.459, 1.805, 15.168], [9.94, 8.195, 23.614], [4.539, 10.292, 19.3], [4.691, 9.344, 23.188], [1.185, 2.623, 21.796], [1.268, 5.408, 19.509], [4.994, 9.035, 17.584], [5.158, 3.339, 18.167], [9.99, 9.185, 19.727], [6.439, 6.757, 22.091], [4.688, 2.624, 21.798], [9.936, 6.758, 22.089], [6.438, 0.134, 23.566], [2.939, 0.136, 23.556], [9.902, 1.25, 19.971], [2.935, 2.946, 23.612], [3.019, 6.456, 20.018], [4.603, 5.197, 19.503], [7.831, 3.338, 18.39], [9.938, 2.945, 23.615], [9.754, 0.251, 15.076], [10.428, 4.011, 11.793], [9.214, 5.91, 13.518], [6.367, 4.562, 11.446], [1.22, 6.633, 17.96], [1.215, 5.433, 14.249], [8.586, 5.785, 15.561], [8.048, 4.337, 12.684], [8.138, 8.768, 17.973], [6.737, 6.699, 15.098], [0.238, 6.342, 13.554], [2.455, 9.52, 15.723], [4.659, 2.155, 13.154], [4.407, 7.927, 15.222], [4.597, 10.366, 15.628], [2.713, 4.072, 14.339], [4.246, 0.93, 17.597], [5.477, 3.278, 15.802], [4.828, 6.37, 17.917], [3.128, 7.806, 17.209]]}, "structure_after_r2SCAN": {"cell_angstrom": [10.5, 10.5, 29.0], "elements": "Si Si Si O O O O O Si O O O O O O O O O Si O Si O O O Si O O O O O Si O Si O O Si Si O Si Si Si O O O Si O O O Si O O Si O Si Si O O O O O O O O Si O O O Si Si O Si Si Hf O O Hf Hf O Hf O O O O O O Hf O Hf O Hf Hf O O Hf Hf O O O O Hf O O Hf O O O O Hf Hf Hf O Hf O O O O O Hf O O O O O Hf O Hf Hf O Hf O O O Hf O Hf O O O O O Hf O O O O O O O O Gd Gd O O Be O Be O Gd Gd O Gd O Gd", "tags": "1010001100100101101101001010101101011000111101100110110100011001010110001221222122211212222212121222111211211122111121211121212211112222212111211111111111111111111", "positions_angstrom": [[4.81, 8.052, 11.62], [5.356, 6.507, 6.001], [5.438, 1.813, 9.304], [4.18, 5.397, 5.84], [1.628, 4.806, 5.768], [1.114, 8.47, 7.935], [4.683, 2.927, 10.131], [7.704, 3.906, 14.661], [8.049, 5.33, 6.213], [6.78, 2.412, 8.666], [1.503, 2.171, 12.586], [6.089, 2.103, 6.149], [2.906, 4.525, 8.064], [4.264, 3.709, 12.516], [0.042, 10.028, 6.136], [9.204, 2.367, 13.133], [5.353, 6.973, 12.68], [6.75, 5.894, 5.408], [2.906, 5.609, 9.296], [5.422, 9.453, 12.24], [1.043, 8.726, 6.343], [5.321, 7.949, 10.045], [2.514, 9.02, 5.784], [9.442, 9.755, 8.469], [0.785, 1.769, 9.556], [4.476, 9.098, 7.687], [0.872, 7.914, 13.031], [7.927, 3.803, 6.721], [1.739, 10.157, 12.52], [8.487, 1.21, 6.918], [0.373, 4.555, 10.276], [2.082, 1.024, 10.196], [0.017, 8.71, 9.093], [4.289, 2.164, 14.531], [3.513, 2.834, 6.127], [2.319, 0.973, 11.814], [10.431, 2.422, 12.151], [0.571, 7.324, 5.682], [4.574, 1.642, 6.5], [4.758, 7.742, 8.521], [4.935, 4.198, 11.124], [10.157, 1.6, 10.75], [3.891, 1.05, 12.069], [6.133, 1.586, 12.681], [0.358, 5.767, 6.122], [1.058, 3.344, 9.487], [3.167, 8.162, 11.554], [5.62, 6.753, 7.584], [9.351, 6.058, 8.647], [1.464, 5.733, 10.116], [9.344, 4.91, 9.786], [4.083, 9.208, 6.106], [3.977, 5.324, 10.452], [6.794, 3.337, 18.786], [9.804, 0.37, 7.34], [9.582, 7.432, 9.412], [4.896, 7.964, 5.382], [0.142, 5.61, 7.742], [4.504, 1.344, 8.105], [5.782, 0.518, 10.201], [4.688, 5.452, 14.687], [0.369, 1.413, 8.045], [4.37, 0.25, 5.683], [5.523, 6.84, 14.378], [9.456, 5.36, 5.386], [0.819, 8.95, 10.47], [3.315, 7.041, 8.688], [1.645, 8.659, 11.855], [5.452, 0.481, 11.771], [8.207, 6.273, 7.533], [3.06, 4.377, 6.441], [7.349, 2.369, 7.13], [6.783, 8.179, 17.986], [10.272, 5.861, 23.205], [6.776, 8.668, 23.26], [8.606, 5.57, 19.212], [1.526, 9.819, 22.829], [10.274, 0.61, 23.206], [8.523, 4.568, 22.834], [3.179, 3.876, 16.279], [1.524, 8.349, 21.439], [1.522, 5.824, 21.247], [3.273, 5.861, 23.201], [6.783, 1.853, 19.434], [8.512, 6.682, 17.565], [3.274, 1.985, 21.731], [1.502, 1.929, 17.757], [8.526, 9.818, 22.834], [6.771, 3.418, 23.261], [6.773, 1.982, 21.736], [1.524, 4.569, 22.829], [8.522, 3.097, 21.447], [3.157, 4.502, 19.02], [3.275, 7.235, 21.731], [10.175, 2.849, 17.827], [5.032, 0.574, 21.248], [3.145, 9.681, 18.858], [3.275, 8.671, 23.256], [5.029, 5.825, 21.249], [5.024, 4.568, 22.831], [3.336, 1.641, 19.637], [6.737, 4.549, 19.854], [1.454, 10.794, 19.045], [8.525, 8.348, 21.445], [6.863, 7.003, 19.616], [10.222, 6.962, 19.6], [8.523, 5.821, 21.251], [0.804, 9.529, 15.128], [10.224, 8.194, 17.779], [3.315, 2.825, 17.857], [5.027, 8.349, 21.443], [10.272, 1.982, 21.734], [0.938, 9.736, 17.193], [9.955, 3.44, 15.962], [6.843, 1.471, 15.518], [6.715, 9.753, 19.361], [8.523, 0.572, 21.251], [8.568, 10.747, 19.052], [6.773, 5.859, 23.208], [8.902, 1.365, 17.361], [10.487, 4.576, 18.852], [10.228, 7.943, 15.728], [1.522, 0.574, 21.247], [8.732, 1.966, 15.198], [10.277, 8.67, 23.257], [4.875, 10.72, 19.0], [5.028, 9.819, 22.832], [1.522, 3.098, 21.44], [1.605, 5.843, 19.185], [5.295, 9.438, 17.352], [5.464, 3.764, 17.922], [10.28, 9.651, 19.373], [6.775, 7.232, 21.735], [5.025, 3.099, 21.441], [10.273, 7.233, 21.732], [6.774, 0.609, 23.21], [3.275, 0.611, 23.199], [10.171, 1.704, 19.612], [3.272, 3.421, 23.255], [3.35, 6.922, 19.645], [4.932, 5.625, 19.187], [8.177, 3.804, 18.062], [10.274, 3.42, 23.258], [10.092, 0.501, 14.848], [10.504, 4.034, 11.77], [9.318, 6.108, 13.226], [6.457, 4.602, 11.223], [1.492, 7.007, 17.625], [1.08, 5.572, 14.309], [9.052, 5.801, 15.397], [8.126, 4.462, 12.557], [8.454, 9.247, 17.627], [7.044, 6.616, 14.876], [0.301, 6.51, 13.428], [2.781, 9.715, 15.384], [4.717, 2.304, 13.078], [4.864, 8.159, 15.054], [4.966, 10.614, 15.344], [2.762, 4.32, 14.241], [4.588, 1.361, 17.326], [5.693, 3.524, 15.587], [5.212, 6.776, 17.63], [3.41, 8.168, 16.978]]}, "run_times": ["melt and quench of 2 cells with the learned potential PET-MAD, 64 runs (163 atoms): 2,070 to 7,181 s each on 4 vCPUs (AMD EPYC, Intel Xeon).", "r²SCAN relaxation in VASP, 127 runs (163 atoms): 736 to 7,932 s each on 16 vCPUs (AMD EPYC, Intel Xeon).", "HSE06 single point in VASP, 4 runs (163 atoms): 1,262 to 3,246 s each on 16 vCPUs (AMD EPYC)."]}